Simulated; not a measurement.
{"formula": "Cs3AlO3", "space_group": "P2_1/c", "property": "lattice thermal conductivity", "of": {"temperature_K": 600}, "method": {"name": "the phonons' Boltzmann equation with three-phonon, four-phonon and isotope scattering, and wave-like tunnelling between branches, on forces from r²SCAN", "program": "Our DFT code, phono3py 4.13 and FourPhonon 1.3, with our own scripts for the force constants", "known_error": "In our tests near 300 K, some in PBEsol, crystals that were too anharmonic for this method or had imaginary modes came out at 0.3 to 4 times the measured value."}, "notes": ["The crystal is taken as perfectly ordered, and any mixing of its elements on one kind of site, as in a solid solution, would usually lower the conductivity, and greatly if their masses differ widely.", "An element's sites are numbered in the order in which the structure lists them.", "Wavevectors q are in the reciprocal axes of the conventional cell.", "The remaining notes are on the crystal's structure and ground state.", "The gap in r²SCAN is typically 20 to 30% too narrow, by our tests."], "caution": "Some of these results are doubtful; see the notes after them.", "values": {"conductivity_W_per_m_K": null}, "structure": {"cell": {"a": 7.922, "b": 12.763, "c": 7.209, "beta": 114.61}, "sites": [["Cs", "4e", 0.019, 0.1509, 0.4369], ["Cs", "4e", 0.2258, 0.0625, 0.0144], ["Cs", "4e", 0.4266, 0.6959, 0.6317], ["Al", "4e", 0.3592, 0.5446, 0.0138], ["O", "4e", 0.1731, 0.5994, 0.8032], ["O", "4e", 0.3346, 0.5614, 0.2421], ["O", "4e", 0.4142, 0.0892, 0.4678]], "relaxed_in": "r²SCAN", "starting_structure": "a calculated one from the Materials Project"}, "ground_state": {"method": "r²SCAN", "program": "our DFT code", "energy_above_hull_meV_per_atom": 0, "magnetic_order": "none"}, "notes_on_the_results": {"notes": ["The conductivity isn't settled, since at 600 K the calculated widths of its phonons are on average 13.9% of their frequencies, and we trust this perturbation theory only up to 8%. Without four-phonon scattering, whose calculated rates are unsure once they are so high, the mean width would be 8.6%. The fitted force constants give no imaginary phonon.", "The solution itself came to 0.42 W/(m K), as a mean over directions. That and the figures below may be far off, and count as no values. In our tests, crystals that were too anharmonic mostly came out at 0.4 to 0.9 times their measured conductivities, but CuI at 4 times. The force constants were fitted to the forces in 70 randomly displaced supercells, with Born charges found by perturbation theory in our DFT code with r²SCAN.", "By direction, the solution came to 0.48 W/(m K) along a, 0.34 along b and 0.48 along c, and its principal values are 0.34, 0.39 and 0.52. The lowest lies along b.", "The heat capacity is 1.66 MJ/(m³ K). In displacements as large as classical thermal motion's, the cubic forces are 27% of the harmonic ones. The strongest bonds set that figure, which says little of a loosely held atom. Over all the modes, most of which carry little heat, the phonons' widths are on average 13.9% of their frequencies, and would be 8.6% without four-phonon scattering. Four-phonon collisions make 30% of the scattering of those that carry the heat.", "Half of the heat is carried by phonons below 28 cm⁻¹, and nine tenths below 357, in a spectrum that reaches 779 and whose widest gap runs from 525 to 606. Half is carried by free paths of over 1.5 nm, in modes that hold 1.4% of the heat capacity. Half is carried by phonons that are faster than 1.3 km/s, and half by those that live longer than 1.4 ps. These medians follow whichever modes still carry the heat, so more scattering can raise them.", "By frequency, in steps of 100 cm⁻¹ from zero, the shares of the heat are 78, 7, 3, 3, 2, 0 and 4%, with 3% above 700. By branch, counted from the lowest at each wavevector, the first 6 carry 16, 21, 12, 4, 4 and 1%, and the other 78 together 41%.", "These are the 8 modes with the largest shares of the heat on this mesh of 245 wavevectors, each with its number of equivalent wavevectors, its frequency, speed and lifetime, and their joint share: branch 2 at q = (1/7, 0, 0), ×2, 10 cm⁻¹, 2.0 km/s, 9.2 ps, 2.7%; branch 2 at q = (1/7, 1/5, 0), ×4, 13 cm⁻¹, 1.8 km/s, 6.0 ps, 2.3%; branch 3 at q = (0, 1/5, 0), ×2, 13 cm⁻¹, 2.4 km/s, 6.7 ps, 2.1%; branch 3 at q = (1/7, 0, −1/7), ×2, 23 cm⁻¹, 2.8 km/s, 3.5 ps, 2.1%; branch 2 at q = (0, 1/5, 1/7), ×4, 15 cm⁻¹, 1.8 km/s, 5.2 ps, 2.0%; branch 2 at q = (0, 0, 1/7), ×2, 10 cm⁻¹, 1.4 km/s, 13 ps, 1.9%; branch 2 at q = (0, 1/5, 0), ×2, 9 cm⁻¹, 1.6 km/s, 13 ps, 1.9%; branch 5 at q = (1/7, 1/5, −1/7), ×4, 28 cm⁻¹, 2.5 km/s, 2.4 ps, 1.9%. The modes nearest Γ also stand for the longer waves that the mesh misses, so their shares, and those of the lowest frequencies, depend on the mesh. The four-phonon rates are sampled at random, so the lifetime and share of a mode that is scattered mostly that way can be far off.", "It would be 17% higher without four-phonon scattering, the same with one isotope of each element, and the same by relaxation times. Tunnelling between modes gives 68% of it, or 0.29 W/(m K), which is left out of the shares of the heat above. Our own correction for the longest sound waves, which phono3py's mesh samples poorly, gives 4% of the conductivity. In grains of 100 nm, whose walls scatter every phonon, it is 0.41 W/(m K), or 98% as much. That includes 0.29 W/(m K) of tunnelling, which was calculated again with the walls' scattering added to the modes' widths. Of the heat in those grains, tunnelling aside, half is carried below 28 cm⁻¹ and nine tenths below 383, and the lowest three branches carry 47%. With tunnelling, the conductivity within such a grain is 0.48 W/(m K) along a, 0.33 along b and 0.48 along c. Tunnelling isn't calculated again for the mean values without four-phonon scattering and with one isotope of each element, but is held at 0.29 W/(m K).", "By the fitted force constants, the lowest optical mode at Γ is 24 cm⁻¹, with 85% of its kinetic energy on Cs (42% on Cs1 and 35% on Cs2); and the lowest mode of the waves that double the cell, at q = (0, 1/2, 0), is 14 cm⁻¹, with 86% of its kinetic energy on Cs (35% on Cs1 and 28% on Cs2). Under 40 cm⁻¹ the fit can be off by tens of cm⁻¹, and can hide a weak instability. A mode can be low because its atoms are heavy, so these shares needn't show which atom is held most loosely.", "At 600 K its phonons are strongly damped. Heat then also shifts their frequencies, which is left out, and can change the value by a third or more.", "A separate calculation of its harmonic spectrum, by frozen waves, found no imaginary mode at its own wavevectors.", "The remaining notes are on the crystal's structure and ground state.", "An estimate puts this formula's other structure higher. It rests on a stored DFT result in ABINIT's r²SCAN, shifted by a fit to the scale of our DFT code's r²SCAN. Only the shift depends on a structure that a learned potential relaxed."]}, "run_times": {"this_property": ["Drawing of randomly displaced supercells: 2 s on 4 vCPUs (AMD EPYC).", "Our DFT code, r²SCAN single point, 72 runs: from 8 s (84 atoms, 2 k-points) to 49 s (140 atoms, 4 k-points) on 16 vCPUs (AMD EPYC), summing to 22 min.", "Our DFT code, r²SCAN single point, 2 runs (84 atoms, 1 k-point): 20 to 21 s each on 4 vCPUs (AMD EPYC).", "Our DFT code, r²SCAN DFPT permittivity and Born charges with their ground state (28 atoms, 32 k-points, further k-points of its own for the field's response): 42 s on 16 vCPUs (AMD EPYC).", "phono3py and FourPhonon, phonon Boltzmann transport with three-phonon scattering and randomly sampled four-phonon processes, after a fit of force constants to given forces (28 atoms, 245 three-phonon q-points): 19 min on 16 vCPUs (Intel Xeon).", "Together these used 11 vCPU-hours."]}}